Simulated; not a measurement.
{"formula": "BaCu(CO3)F2", "space_group": "Pbcm", "property": "vacancy", "of": {"defect": "Cu vacancy", "charge": 0}, "method": {"name": "r²SCAN supercell, relaxed in a fixed cell", "program": "dft", "known_error": "In 25 pure metals the vacancy's energy was 0.3 eV from the measured one on average and up to 1.1 eV off, and five vacancies other than O's in compounds with a gap were 0.2 to 1.1 eV too low; no alloy or metallic compound was checked, and of magnetic compounds only two oxides, whose O vacancies were 0.3 and 0.9 eV too high."}, "notes": ["It is in a ferromagnetic supercell of 128 atoms that repeats every 12.8 Å.", "In the compound the chemical potential of Cu is at most its element's, and wherever it is lower, the vacancy costs less by as much.", "Only the neutral defect was calculated, though in a crystal with a gap a charged one may cost less.", "The remaining notes are on the crystal's structure and ground state.", "r²SCAN can choose the wrong magnetic order, or give one to a crystal that really has none."], "caution": "Some of these results are doubtful; see the notes after them.", "values": {"formation_energy_with_its_atom_put_in_its_element_eV": 2.69, "the_same_with_no_atom_moved_eV": 4.69, "element_as": "fcc Cu (space group Fm-3m)", "change_of_net_moment_muB": 1.0}, "structure": {"cell": {"a": 4.91, "b": 8.521, "c": 9.537}, "sites": [["Ba", "4c", 0.2262, 0.25, 0], ["Cu", "4d", 0.256, 0.5868, 0.25], ["C", "4d", 0.2908, 0.9165, 0.25], ["O", "4d", 0.1185, 0.803, 0.25], ["O", "4d", 0.2105, 0.0577, 0.25], ["O", "4d", 0.4509, 0.3847, 0.25], ["F", "8e", 0.2605, 0.5854, 0.0495]], "relaxed_in": "r²SCAN", "starting_structure": "a measured one from the Crystallography Open Database"}, "ground_state": {"method": "r²SCAN", "program": "dft", "energy_above_hull_meV_per_atom": 0, "magnetic_order": "ferromagnetic", "kind_of_order_is_decided_in_this_method": false}, "notes_on_the_results": {"notes": ["Relaxing moves the nearest atoms: 2 F by 0.35 Å outwards; 2 O by 0.20 Å outwards on average.", "The crystal's gap in r²SCAN is 1.23 eV, and the vacancy leaves 2.0 holes in the valence band or near it. Further empty levels lie down to about 0.2 eV under the conduction band. Electrons or holes crowd the band of so small a cell, and an estimate of that, 0.25 eV, has been taken off the energy. Even so, the vacancy's energy can lie 0.5 eV from a lone one's.", "Many real oxides, nitrides and halides trap a hole on one or two anions beside a cation's vacancy, and a functional without exact exchange tends to spread it. So such a vacancy's empty levels may lie much deeper in the gap, and nothing here shows that it is a shallow acceptor.", "A learned potential (PET-OMat) gave DFT its first guess, and found no other low minimum by pushing the atoms around this vacancy. Four further starting structures for DFT had a new bond between two of the vacancy's anions. One of those gave the lowest form, though those anions moved apart again. Also relaxed: the same site from its first guess, 0.10 eV higher, but 0.07 eV lower without our estimates for crowded bands (its largest move is O's 0.71 Å and its shortest new contact is Cu–O at 2.02 Å).", "The remaining notes are on the crystal's structure and ground state.", "The magnetic order is undecided, since the lowest states are too close to rank with confidence.", "Without a U, the gap in r²SCAN of a compound with moments on an open d shell can be several times too narrow."]}, "run_times": {"this_property": ["The learned potential PET-OMat, relaxations of a supercell with a vacancy (127 atoms, 1 defect position): 2.1 min on 16 vCPUs (Intel Xeon).", "r²SCAN relaxation in a fixed cell, 7 runs (4 k-points, spin-polarised): from 95 s to 7.4 min (both of those: 127 atoms, 13 steps) on 16 vCPUs, summing to 26 min.", "r²SCAN single point, 12 runs (spin-polarised): from 52 s (32 atoms, 64 k-points) to 4.0 min (127 atoms, 16 k-points) on 16 vCPUs (Intel Xeon), summing to 22 min.", "r²SCAN single point (32 atoms, 16 k-points, spin-polarised): 24 s on 4 vCPUs (Intel Xeon).", "Together these used 14 vCPU-hours.", "Its runs, timed or not, include those on the perfect crystal, but not any shared ones behind its element's energy."]}}